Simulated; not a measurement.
{"formula": "HfTi2Ni4Sb4", "space_group": "I-42m", "property": "surface energy and band edges", "of": {"face": "(1 0 1)", "terminations": ["Sb, with Ni at 0.68 Å beneath it as cut", "Ni, with TiSb at 0.62 Å beneath it as cut"]}, "method": {"name": "r²SCAN on a slab, with HSE06 for the band edges that are marked so", "program": "dft", "known_error": "In our tests on ten faces, ionisation energies were on average 0.4 eV off in HSE06 and 0.8 in r²SCAN, and up to 1.1 and 1.7 too low (MgO), and seven faces' affinities 0.3 and 0.4 eV off on average, and up to 0.9 and 1.2; the surface energy is untested."}, "notes": ["The slab has no spin, so any moment that Ni would take up at the face is left out.", "The band edges given are the crystal's own.", "The surface stress is rough: in our test on one face of a metal, it went from 0.8 to 1.9 N/m with the mesh and the thickness.", "The cut breaks 10.2 Ni–Sb (2.50 to 2.61 Å), 7.7 Ti–Sb (2.93 to 2.97 Å), 5.1 Ti–Ni (2.51 Å) and 2.6 Hf–Sb (2.97 Å) bonds per nm², for the two new faces together.", "The slab's two sides differ, so its energy and stress are their means, and any pair of numbers is in the order of the terminations.", "The slab is bare and stoichiometric. A learned potential (PET-OMat) chose its cut and starting positions, from which r²SCAN relaxed it, with its middle held. A reconstruction may have been missed.", "The values leave out spin–orbit coupling."], "caution": "Some of these results are doubtful; see the notes after them.", "values": {"mean_surface_energy_J_per_m2": 1.62, "ionisation_energy_eV": [4.98, 4.59], "electron_affinity_eV": [4.19, 3.8], "ionisation_energy_hse06_eV": [5.02, 4.69], "electron_affinity_hse06_eV": [4.12, 3.79], "work_function_eV": [4.56, 4.17], "mean_tensile_surface_stress_averaged_over_directions_N_per_m": 1.1, "outer_atoms_move_out_from_slab_middle_A": [{"Sb": -0.07}, {"Ni": -0.14}]}, "structure": {"cell": {"a": 5.94, "c": 11.722}, "sites": [["Hf", "2a", 0, 0, 0], ["Ti", "4d", 0, 0.5, 0.25], ["Ni", "8i", 0.2403, 0.2403, 0.1323], ["Sb", "4c", 0, 0.5, 0], ["Sb", "4e", 0, 0, 0.263]], "relaxed_in": "r²SCAN", "starting_structure": "a calculated one from the Open Quantum Materials Database", "slab": {"atoms": 33, "thickness_A": 15.9, "surface_cell": {"a": 5.94, "b": 7.21, "gamma": 114.3}}}, "ground_state": {"method": "r²SCAN", "program": "dft", "energy_above_hull_meV_per_atom": 6, "magnetic_order": "none"}, "notes_on_the_results": {"notes": ["The slab has no gap, because its faces have states of their own or charge passes between them. Moments or a larger reconstruction could open a gap and lower the energy.", "HSE06 was run on a mesh that is coarse for a slab with no gap, so its band edges are less sure.", "Another cut of this face gives 1.59 J/m², as the mean of its two sides.", "Another cut of this face gives 1.62 J/m².", "The remaining notes are on the crystal's structure and ground state.", "Without spin–orbit coupling, a narrow gap in r²SCAN of a compound of Sb, Te, Hg or Tl can be too wide as well as too narrow."]}, "run_times": {"this_property": ["The learned potential PET-OMat, first guess at the structure, which DFT may not use (11 atoms): 9 s on 4 vCPUs (Intel Xeon).", "The learned potential PET-OMat, screening and relaxations of candidate slabs, 3 runs (at most 128 atoms): from 51 s (1 face) to 4.1 min (12 faces) on 16 vCPUs, summing to 5.8 min.", "r²SCAN single point, 28 runs: from 20 s (33 atoms, 25 k-points, cell with vacuum) to 4.9 min (66 atoms, 50 k-points, cell with vacuum) on 16 vCPUs, summing to 41 min.", "r²SCAN single point, 7 runs: from 31 s (11 atoms, 128 k-points) to 71 s (11 atoms, 140 k-points) on 4 vCPUs (Intel Xeon), summing to 6.0 min.", "r²SCAN relaxation in a fixed cell, 17 runs (cell with vacuum): from 14 s (22 atoms, 16 k-points, 5 steps) to 3.5 min (55 atoms, 25 k-points, 4 steps) on 16 vCPUs, summing to 25 min.", "HSE06 single point with band energies (11 atoms, 75 k-points, bands at 6 k-points): 30 s on 16 vCPUs (AMD EPYC).", "r²SCAN single point with band energies, 2 runs (11 atoms, bands at 1 k-point): 18 s (75 k-points) and 23 s (5×5×5 k-mesh) on 4 vCPUs (Intel Xeon).", "r²SCAN single point with band energies, 2 runs (66 atoms, cell with vacuum): 2.6 min (12 k-points, bands at 17 k-points) and 6.8 min (50 k-points, bands at 18 k-points) on 16 vCPUs.", "HSE06 single point, 6 runs (cell with vacuum): from 71 s (22 atoms, 16 k-points) to 11 min (44 atoms, 6 k-points) on 16 vCPUs, summing to 26 min.", "Together these used 29 vCPU-hours.", "These runs were for 6 cuts of its faces together."]}}